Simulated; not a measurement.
{"step": "MoO2I* → MoO2* + I*", "face": "Mo₃Si(110)", "about": "Part of a network of reactions for the thermal atomic layer deposition of Mo3Si on itself. The slab was cut from the crystal at rev-vdW-DF2's lattice (a = 4.891 Å), and is 6.7 Å thick, with its lowest 44% of atoms held and Si outermost. In rev-vdW-DF2 it had the lowest surface energy of 15 endings of 5 low-index faces that aren't polar, each in its smallest cell, at chemical potentials midway between those of the film's equilibria with its two neighbouring solids. In rev-vdW-DF2's tests of this slab with Cl, CO and an adatom, a finer k-mesh than the energies' moved an energy of adsorption by up to 0.008 eV (0.5%), a wider cell (where the site was the same) by 0.005 eV (0.3%), and more held layers by 0.05 eV (3.1%), where the percentages are of those energies' mean size.", "method": "Plane-wave PAW DFT in our DFT code. rev-vdW-DF2 made the structures and vibrations, from starts that learned potentials proposed, and r²SCAN+rVV10, optB88-vdW and RPBE are single points on those structures. optB88-vdW is close kin to rev-vdW-DF2, so their agreement shows little, and RPBE has no dispersion, so it binds large fragments too weakly. A star marks what is adsorbed. Each fragment is alone in its cell on a clean face, where a film that grows is crowded and rough. Energies are electronic, with no zero-point energy unless they say so. The slab is Mo48Si24, with its lowest 32 atoms held, in a cell of 1.35 nm² by 22.5 Å, with a dipole correction. Its k-mesh is 2×2 shifted for structures and 3×3 shifted for energies, which are extrapolated from a Gaussian smearing of 0.2 eV. Each energy had a search for lower electronic states. rev-vdW-DF2's also tested for a magnet, and the other methods have spin only where it found one. Wavenumbers are with the slab held still, so by the reduced mass the stretch of a bond to one of its atoms is too low, by up to about half where that atom is much the lighter. Reactants and products are each at their lowest found, and apart, from runs that aren't among those timed here. Atoms count as bonded within 1.22 times the sum of their covalent radii plus 0.1 Å, and hollows of different stacking aren't told apart.", "search": "The learned potential PET-MAD began 18 scans and 40 guesses with the bonds half made, and refined the lowest, which it also tried at 24 other places. Another learned potential climbed from 32 copies of the lowest tops. DFT tried 2 of the lowest paths, and a lower one may exist. Moves between sites and conformers are taken to be faster than the step. One calculator jumped between all these structures, which is the likely cause of any warning on its trajectory's energy.", "known_errors": ["Against 15 barriers of small molecules on Ru, Rh, Ir and NiAl, derived from measurements (three are those of functionals that match molecular beams, one of them RPBE), the mean absolute error was 0.41 eV (46% of the mean size) in rev-vdW-DF2, 0.50 (55%) in r²SCAN+rVV10, 0.35 (39%) in optB88-vdW and 0.16 (18%) in RPBE. On average rev-vdW-DF2 put the 7 from the gas 0.56 eV (77%) too low, the 5 splittings on the surface 0.29 eV (31%) too low and the 3 recombinations 0.28 eV (22%) too high. In rev-vdW-DF2, 29 differences between them of over 0.2 eV (0.87 on average) were 58% off, and 86% had the right sign. So rev-vdW-DF2 missed our pass mark (0.2 eV and 25%, with differences under 50% off and 85% right in sign). RPBE met it. Trends between faces are barely tested. No measured case had a halogen, a precursor or a large ligand, or was on Mo or a silicide.", "In all 26 whole reactions that were checked against tabulated enthalpies (of metal halides, carbonyls and RuO₄), all four methods put the way from the gaseous precursor to the film too far uphill, by a mean 1.6 to 1.9 eV a molecule (47% to 57% of the mean size). Their spread doesn't show this error, and how it's shared among the steps is unknown.", "A random 162 steps were searched again on PET-MAD alone, about three times as hard and from another seed. In rev-vdW-DF2 its top was over 0.1 eV lower (about 14% of a typical barrier) in 24, and that much higher in 11. Only 10 of the lower ones were converged saddles that lead to the products, and those were at most 0.5 eV lower.", "As a test of the program alone, VASP made r²SCAN+rVV10 single points on the same structures for 1099 steps of smaller fragments without spin. Its barriers differed from our DFT code's by a mean 0.004 eV (0.6% of their mean size), and by at most 0.03."], "outcome": "The top is a saddle that was converged on DFT's forces, with a negative curvature along its mode. DFT relaxations from its two sides gave the structures before and after it. Those could stop at 0.05 eV/Å, so either may be a shelf and no true minimum. The saddle's mode hardly changes the reacting Mo–I distance, so it's mainly another motion, such as a turn, a slide or an approach to the slab.", "top_above_the_reactants_eV": {"rev-vdW-DF2": 0.44, "r²SCAN+rVV10": 0.49, "optB88-vdW": 0.43, "RPBE": 0.39, "range": "0.10 eV, 23% of their mean size (0.06 eV without RPBE)"}, "reaction_energy_eV": {"rev-vdW-DF2": -0.02, "r²SCAN+rVV10": 0.06, "optB88-vdW": -0.03, "RPBE": -0.22, "range": "0.28 eV, of values near zero (0.09 eV without RPBE)", "signs": "differ, but only by RPBE's"}, "rates": {"about": "By transition-state theory, at kT/h over the highest in free energy of the top and the two sides, with no tunnelling, diffusion or count of equivalent paths. Where two fragments meet, a constant is per site, and is to be multiplied by both coverages. The adsorbate's atoms vibrate harmonically on a rigid slab, with imaginary modes and those under 50 cm⁻¹ raised to that, which understates the entropy of what is loosely bound.", "°C": [200, 300, 400], "forward": {"rev-vdW-DF2_zero_point_change_to_the_top_eV": -0.02, "rev-vdW-DF2_prefactor_over_the_top_at_300_°C_per_s": "7.1e+12", "log10_rate_constant_per_s": {"rev-vdW-DF2": [8.3, 9.1, 9.7], "r²SCAN+rVV10": [7.8, 8.7, 9.4], "optB88-vdW": [8.4, 9.2, 9.8], "RPBE": [8.8, 9.6, 10.1], "range": [1.0, 0.9, 0.7], "range_without_RPBE": [0.6, 0.5, 0.4]}}, "backward": {"rev-vdW-DF2_zero_point_change_to_the_top_eV": -0.01, "rev-vdW-DF2_prefactor_over_the_top_at_300_°C_per_s": "4.1e+12", "log10_rate_constant_per_s": {"rev-vdW-DF2": [7.9, 8.7, 9.3], "r²SCAN+rVV10": [8.2, 9.0, 9.5], "optB88-vdW": [7.8, 8.7, 9.3], "RPBE": [6.2, 7.3, 8.1], "range": [2.0, 1.7, 1.4], "range_without_RPBE": [0.4, 0.3, 0.2]}}}, "in_rev-vdW-DF2": {"apart": {"MoO2I*": "Mo to 3 Mo and 2 Si; I to 1 Mo and 1 Si; O to 1 Si; O to 1 Mo and 1 Si", "MoO2*": "Mo to 3 Mo and 3 Si; O to 1 Si (×2)", "I*": "I to 1 Mo and 1 Si"}, "along_the_path": {"before": {"eV_against_the_top_on_the_structures_mesh": -0.04, "parting_Mo1–I2_Å": 2.99, "bonded": "Mo to 3 Mo and 2 Si; I to 1 Mo and 1 Si; O to 1 Mo and 1 Si; O to 1 Si"}, "top": {"eV_against_the_top_on_the_structures_mesh": 0.0, "parting_Mo1–I2_Å": 3.05, "bonded": "Mo to 3 Mo and 2 Si; I to 1 Mo and 1 Si; O to 1 Si (×2)"}, "after": {"eV_against_the_top_on_the_structures_mesh": -0.42, "parting_Mo1–I2_Å": 4.43, "bonded": "Mo to 3 Mo and 3 Si; I to 1 Mo and 1 Si; O to 1 Si (×2)"}}, "at_the_top": {"bonds_to_the_slab_Å": {"Mo1–Si(s)": [2.49, 2.68], "Mo1–Mo(s)": [2.74, 2.74, 3.08], "I2–Mo(s)": [2.93], "I2–Si(s)": [3.09], "O3–Si(s)": [1.75], "O4–Si(s)": [1.68]}, "own_bonds_Å": {"Mo1–I2": 3.05, "Mo1–O3": 1.93, "Mo1–O4": 1.96}, "bader_charge_e": -1.87, "bader_charges_e": {"Mo1": 1.07, "I2": -0.34, "O3": -1.28, "O4": -1.32}, "work_function_eV": {"clean": 4.7, "with_it": 5.02}, "d_band_centre_of_the_bonded_atoms_when_clean_eV": -0.34, "largest_move_of_a_slab_atom_Å": 0.16, "wavenumbers_cm-1": "79i 43 54 98 143 161 179 235 436 502 522 631", "structure_Å": "Mo1 0.00 0.00 1.01; I2 -0.03 2.74 2.36; O3 0.83 -1.71 1.37; O4 -1.83 0.28 1.66; Mo(s) -0.48 0.84 -1.55; Mo(s) 1.55 -0.59 -1.58; Mo(s) -0.89 -1.96 -0.68; Si(s) 1.68 1.57 0.06; Si(s) -2.54 0.04 0.16; Mo(s) -0.05 3.53 -0.47; Si(s) 1.53 -2.72 0.13"}}, "run_times": ["a search for a fragment's poses with the learned potential PET-MAD (76 atoms): 329 s on 16 vCPUs (AMD EPYC).", "a search for a step's saddles with the learned potential PET-MAD (76 atoms): 368 s on 16 vCPUs (AMD EPYC).", "rev-vdW-DF2 search for a saddle and its ends in our DFT code, with the learned potential PET-MAD choosing the steps (76 atoms): 1,922 s on 16 vCPUs (Intel Xeon).", "rev-vdW-DF2 relaxation of a slab in our DFT code (72 atoms): 31 s on 16 vCPUs (AMD EPYC).", "rev-vdW-DF2 single point on a slab in our DFT code, with a search for lower electronic states, 3 runs (72 to 76 atoms): 19 to 274 s each on 16 vCPUs (AMD EPYC).", "r²SCAN+rVV10 single point on a slab in our DFT code, with a search for lower electronic states, 2 runs (72 to 76 atoms): 95 to 173 s each on 16 vCPUs (AMD EPYC).", "optB88-vdW single point on a slab in our DFT code, with a search for lower electronic states, 2 runs (72 to 76 atoms): 30 to 80 s each on 16 vCPUs (AMD EPYC, Intel Xeon).", "RPBE single point on a slab in our DFT code, with a search for lower electronic states, 2 runs (72 to 76 atoms): 39 to 58 s each on 16 vCPUs (AMD EPYC, Intel Xeon).", "searches for saddles and their ends with a learned potential, and not DFT (76 atoms): 19 s on one shared H100.", "rev-vdW-DF2 force constants of an adsorbate by finite differences in our DFT code (76 atoms): 308 s on 16 vCPUs (AMD EPYC)."]}